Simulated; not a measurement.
{"series": "The step along [001] on MoSi₂(110)", "what_changes": "the terraces' width", "about": "These values are gathered from the members' own records, and the series may have further members that aren't given here. A pair of members is compared in the methods that have both. The methods disagree on it if two put it in opposite orders, each by more than any stated margin, and it's otherwise too close to tell if one is within that margin. Signs are counted likewise. A percentage is null where the mean size is within the margin. Agreement between methods doesn't show that they're right.", "quantities": [{"quantity": "the step's energy, in meV/Å", "methods_and_checks": ["Single points in VASP on PBEsol's structures, each stretched to the method's own bulk lattice, at 0 K and with no reconstruction. The slabs are about 18 Å thick, with 0.3 eV of smearing. The method missed our check against 13 measured step energies: r²SCAN+rVV10 was within 20% on Cu, Ag, Pt and Pb, but far off on TiN(111) and Nb(110). Its dipoles were 28% and 76% under two measured ones."], "members": [{"member": "4.5 Å, on (310)", "r²SCAN+rVV10": 185.9, "PBEsol": 189.0, "RPBE": 151.7, "LDA": 193.4}, {"member": "6.8 Å, on (210)", "r²SCAN+rVV10": 171.2, "PBEsol": 172.3, "RPBE": 137.1, "LDA": 176.1}, {"member": "9.0 Å, on (530)", "r²SCAN+rVV10": 163.3, "PBEsol": 165.9, "RPBE": 130.6, "LDA": 169.9}, {"member": "11.3 Å, on (320)", "r²SCAN+rVV10": 156.7, "PBEsol": 161.1, "RPBE": 125.2, "LDA": 165.7}], "agreement": {"margin": 3.0, "all methods": {"on_each_member's_sign": {"agree": 4, "disagree": 0}, "on_each_pair's_order": {"agree": 6, "disagree": 0}}, "PBEsol against r²SCAN+rVV10": {"on_each_member's_sign": {"agree": 4, "disagree": 0}, "on_each_pair's_order": {"agree": 6, "disagree": 0}, "mean_difference": 2.8, "mean_absolute_difference_as_percent_of_the_mean_size": 1.7, "mean_absolute_difference_in_changes_between_members_as_percent_of_their_mean_size": 10.9}, "RPBE against r²SCAN+rVV10": {"on_each_member's_sign": {"agree": 4, "disagree": 0}, "on_each_pair's_order": {"agree": 6, "disagree": 0}, "mean_difference": -33.1, "mean_absolute_difference_as_percent_of_the_mean_size": 19.6, "mean_absolute_difference_in_changes_between_members_as_percent_of_their_mean_size": 9.9}, "LDA against r²SCAN+rVV10": {"on_each_member's_sign": {"agree": 4, "disagree": 0}, "on_each_pair's_order": {"agree": 6, "disagree": 0}, "mean_difference": 7.0, "mean_absolute_difference_as_percent_of_the_mean_size": 4.1, "mean_absolute_difference_in_changes_between_members_as_percent_of_their_mean_size": 13.8}}}, {"quantity": "the step's dipole, in debye for each period", "methods_and_checks": ["Single points in VASP on PBEsol's structures, each stretched to the method's own bulk lattice, at 0 K and with no reconstruction. The slabs are about 18 Å thick, with 0.3 eV of smearing. The method missed our check against 13 measured step energies: r²SCAN+rVV10 was within 20% on Cu, Ag, Pt and Pb, but far off on TiN(111) and Nb(110). Its dipoles were 28% and 76% under two measured ones."], "members": [{"member": "4.5 Å, on (310)", "r²SCAN+rVV10": -0.492, "PBEsol": -0.382, "RPBE": -0.428, "LDA": -0.371}, {"member": "6.8 Å, on (210)", "r²SCAN+rVV10": -0.769, "PBEsol": -0.594, "RPBE": -0.648, "LDA": -0.571}, {"member": "9.0 Å, on (530)", "r²SCAN+rVV10": -0.725, "PBEsol": -0.559, "RPBE": -0.609, "LDA": -0.542}, {"member": "11.3 Å, on (320)", "r²SCAN+rVV10": -0.698, "PBEsol": -0.514, "RPBE": -0.571, "LDA": -0.497}], "agreement": {"margin": 0.02, "all methods": {"on_each_member's_sign": {"agree": 4, "disagree": 0}, "on_each_pair's_order": {"agree": 6, "disagree": 0}}, "PBEsol against r²SCAN+rVV10": {"on_each_member's_sign": {"agree": 4, "disagree": 0}, "on_each_pair's_order": {"agree": 6, "disagree": 0}, "mean_difference": 0.159, "mean_absolute_difference_as_percent_of_the_mean_size": 23.7, "mean_absolute_difference_in_changes_between_members_as_percent_of_their_mean_size": 26.9}, "RPBE against r²SCAN+rVV10": {"on_each_member's_sign": {"agree": 4, "disagree": 0}, "on_each_pair's_order": {"agree": 6, "disagree": 0}, "mean_difference": 0.107, "mean_absolute_difference_as_percent_of_the_mean_size": 15.9, "mean_absolute_difference_in_changes_between_members_as_percent_of_their_mean_size": 22.6}, "LDA against r²SCAN+rVV10": {"on_each_member's_sign": {"agree": 4, "disagree": 0}, "on_each_pair's_order": {"agree": 6, "disagree": 0}, "mean_difference": 0.176, "mean_absolute_difference_as_percent_of_the_mean_size": 26.2, "mean_absolute_difference_in_changes_between_members_as_percent_of_their_mean_size": 29.7}}}]}